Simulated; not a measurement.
{"material": "amorphous Si₀.₉Nd₀.₁O₁.₉₅ on GaN", "family": "amorphous insulators on GaN and silicon carbide", "design": {"channel": "GaN", "host": "Si", "guest": "Nd", "share": 0.1, "nitrogen": 0}, "what": "one cell of amorphous Si₀.₉Nd₀.₁O₁.₉₅", "formula": "Nd4O76Si35", "method": "Quenched from the melt with the learned potential PET-MAD, which also gave the vibrations, and relaxed with its cell in r²SCAN (our DFT code). The gap with vibrations is from one snapshot, so its difference from the gap at rest is noisy. A gap is at Γ. It passes over one filled level for every 20 anions, and up to as many empty ones that are spread over fewer than ten atoms. The optical permittivity is from r²SCAN in VASP.", "check_against_measurements": {"summary": "Barriers for holes were compared with 18 photoemission values from three groups, mostly of simple oxides on GaN. A change of insulator within one group's values was 0.63 eV off, against 1.03 eV for predicting no change, but among the metal oxides alone it was hardly better than predicting no change. Barriers for electrons failed the same check (1.6 eV off, no better than no change), and oxynitrides, the interface's own dipole and the other properties are unchecked.", "properties": {"barrier for holes": {"bar": "missed, with an error in a change of 0.63 eV, where 0.5 was allowed and predicting no change gives 1.03", "least_change_taken_as_resolved": "0.65 eV"}}, "failed": {"barrier for electrons": "an error in a change of 1.63 eV, against a bar of 0.50 and 1.60 for predicting no change"}}, "known_limit": "Against 12 measured cases on GaN and SiC, ten of this method's conduction edges were within about 0.8 eV, as often high as low. MgO's was about 3 eV too low, and that of an oxide of Al and Ti 1.5 eV too high. So a change in the barrier for electrons between insulators was no better than predicting none. Where our DFT code holds a lanthanide's 4f shell in the core, it uses pslibrary's PAW files with an added f projector. That projector was set by agreement with VASP, so a repeat in VASP isn't wholly independent.", "caveats": ["The learned potential treated Nd as La. DFT has Nd with its 4f shell in the core, so the edges leave out any 4f levels.", "By our own rule, a cell is partly crystallised if its cations' strongest Bragg peak is over half a perfect crystal's. Glassy ones have 0.15 to 0.4 of it, and some lie between.", "The hybrid's gaps of these glasses can miss those of real films by about 2 eV either way. Silica's is 9.9 eV against a measured 8.9 (Afanas'ev and Stesmans, 2000), and MgO's barriers on GaN are 2.3 eV for holes and 0.1 for electrons, against a measured 1.2 and 2.8 (Supardan and colleagues, 2019)."], "quench_ps": 13.8, "partly_crystallised": false, "density_g_cm3": 2.676, "optical_permittivity_zz": 2.313, "gap_ev": {"r2scan": 5.361, "hse06": 6.931, "dielectric_dependent_pbe0": 8.682, "dielectric_dependent_pbe0_with_vibrations": 8.921}, "cations": {"Nd": {"anions_around": 6.0, "median_bond_angstrom": 2.484}, "Si": {"anions_around": 4.0, "median_bond_angstrom": 1.623}}, "largest_force_left_ev_angstrom": 0.058, "structure_from_learned_potential": {"lattice_angstrom": [[11.997, 0.0, 0.0], [0.0, 11.997, 0.0], [0.0, 0.0, 11.997]], "sites_fractional": [["O", 0.271, 0.1157, 0.6874], ["O", 0.9158, 0.1907, 0.9022], ["O", 0.9907, 0.42, 0.4116], ["O", 0.554, 0.3932, 0.8736], ["Si", 0.1157, 0.9292, 0.9305], ["Si", 0.5275, 0.9127, 0.9809], ["Si", 0.833, 0.5544, 0.6456], ["Si", 0.2981, 0.5654, 0.3777], ["O", 0.6161, 0.5191, 0.2156], ["O", 0.8951, 0.6616, 0.5874], ["O", 0.0647, 0.1615, 0.7453], ["Si", 0.4102, 0.1295, 0.0455], ["O", 0.6133, 0.6013, 0.8212], ["O", 0.8091, 0.8071, 0.9793], ["Si", 0.5911, 0.5155, 0.9233], ["Si", 0.8242, 0.1506, 0.994], ["Si", 0.4121, 0.6746, 0.9787], ["O", 0.9478, 0.6739, 0.3762], ["O", 0.1059, 0.6241, 0.5415], ["Si", 0.1521, 0.1508, 0.0479], ["O", 0.9575, 0.2075, 0.3218], ["Si", 0.5099, 0.4661, 0.2803], ["O", 0.429, 0.9989, 0.0195], ["Si", 0.2866, 0.5314, 0.8277], ["O", 0.163, 0.8271, 0.1855], ["O", 0.1856, 0.5283, 0.9144], ["Si", 0.0107, 0.1802, 0.4425], ["O", 0.715, 0.8381, 0.45], ["O", 0.3563, 0.6455, 0.476], ["O", 0.6456, 0.2504, 0.2841], ["O", 0.1858, 0.9878, 0.8319], ["O", 0.705, 0.1751, 0.9392], ["O", 0.8062, 0.8223, 0.2047], ["Si", 0.6565, 0.3196, 0.402], ["O", 0.1307, 0.4072, 0.5956], ["O", 0.0275, 0.8274, 0.4928], ["O", 0.975, 0.5343, 0.9485], ["O", 0.4384, 0.2164, 0.9429], ["O", 0.8273, 0.5544, 0.1913], ["Si", 0.6121, 0.9057, 0.4982], ["Si", 0.8596, 0.9151, 0.9174], ["Si", 0.4415, 0.3206, 0.8558], ["O", 0.0994, 0.4344, 0.1024], ["Si", 0.4803, 0.6965, 0.5044], ["O", 0.2544, 0.5503, 0.6986], ["O", 0.1918, 0.6149, 0.3175], ["O", 0.6299, 0.8988, 0.0703], ["O", 0.5122, 0.6681, 0.6362], ["Si", 0.2065, 0.3435, 0.5031], ["O", 0.7133, 0.763, 0.7051], ["Si", 0.0948, 0.53, 0.0131], ["Si", 0.5282, 0.1361, 0.4631], ["O", 0.9548, 0.0214, 0.2151], ["O", 0.8414, 0.0162, 0.002], ["O", 0.1316, 0.2283, 0.938], ["O", 0.6977, 0.496, 0.0045], ["O", 0.6605, 0.9563, 0.6243], ["O", 0.8435, 0.5353, 0.7794], ["Si", 0.1541, 0.0622, 0.7256], ["Nd", 0.7373, 0.6795, 0.3465], ["O", 0.0781, 0.195, 0.1492], ["Si", 0.9649, 0.4937, 0.8223], ["O", 0.2571, 0.4375, 0.4208], ["Si", 0.6298, 0.653, 0.6979], ["O", 0.7897, 0.9452, 0.8022], ["O", 0.1796, 0.8185, 0.9674], ["O", 0.11, 0.0234, 0.0264], ["O", 0.0008, 0.0439, 0.4644], ["Si", 0.9962, 0.692, 0.5005], ["O", 0.5622, 0.4164, 0.3974], ["O", 0.2827, 0.1523, 0.0794], ["O", 0.5697, 0.6504, 0.4176], ["Si", 0.1345, 0.5346, 0.6392], ["Si", 0.7123, 0.5574, 0.1248], ["O", 0.4949, 0.5692, 0.0036], ["O", 0.4557, 0.1834, 0.3593], ["Nd", 0.6263, 0.1101, 0.7857], ["O", 0.3615, 0.6377, 0.8587], ["O", 0.4541, 0.1168, 0.5747], ["O", 0.926, 0.2419, 0.5279], ["O", 0.7019, 0.5683, 0.6197], ["Si", 0.5149, 0.2346, 0.2468], ["Si", 0.7321, 0.81, 0.0933], ["Si", 0.959, 0.1523, 0.1984], ["Nd", 0.0326, 0.5179, 0.2601], ["Si", 0.1949, 0.7485, 0.0842], ["Si", 0.0285, 0.2392, 0.8507], ["O", 0.4506, 0.2468, 0.739], ["O", 0.5841, 0.0195, 0.431], ["O", 0.8794, 0.915, 0.616], ["O", 0.4766, 0.7901, 0.9625], ["Si", 0.8955, 0.3681, 0.4857], ["O", 0.3159, 0.2928, 0.5668], ["O", 0.1003, 0.6489, 0.0822], ["Si", 0.7638, 0.8857, 0.6813], ["O", 0.1365, 0.2337, 0.4569], ["O", 0.0982, 0.9748, 0.6401], ["O", 0.0447, 0.5588, 0.7353], ["O", 0.3176, 0.6898, 0.0738], ["O", 0.6736, 0.6883, 0.1082], ["Nd", 0.9973, 0.856, 0.2654], ["O", 0.8587, 0.1976, 0.1165], ["O", 0.99, 0.899, 0.8872], ["O", 0.3413, 0.4072, 0.8432], ["O", 0.623, 0.2288, 0.4992], ["Si", 0.9979, 0.9437, 0.5576], ["O", 0.4975, 0.1522, 0.1447], ["O", 0.4961, 0.8348, 0.5073], ["Si", 0.3668, 0.196, 0.6412], ["O", 0.4026, 0.5427, 0.293], ["O", 0.5661, 0.9644, 0.863], ["O", 0.467, 0.3553, 0.2124], ["O", 0.0002, 0.3638, 0.8116], ["O", 0.7769, 0.3716, 0.4196], ["O", 0.8773, 0.4392, 0.5973]]}, "structure_after_r2scan": {"lattice_angstrom": [[11.783, -0.184, -0.249], [-0.184, 11.941, 0.255], [-0.249, 0.255, 12.258]], "sites_fractional": [["O", 0.2814, 0.1168, 0.695], ["O", 0.9271, 0.1738, 0.8983], ["O", 0.9898, 0.4327, 0.4114], ["O", 0.5637, 0.3949, 0.8867], ["Si", 0.1168, 0.926, 0.9305], ["Si", 0.5279, 0.9152, 0.981], ["Si", 0.8279, 0.5461, 0.6435], ["Si", 0.293, 0.5688, 0.3742], ["O", 0.6073, 0.5185, 0.218], ["O", 0.8882, 0.6568, 0.5817], ["O", 0.0699, 0.1601, 0.7405], ["Si", 0.4158, 0.1277, 0.0489], ["O", 0.6111, 0.604, 0.8239], ["O", 0.8028, 0.7993, 0.9812], ["Si", 0.593, 0.5206, 0.9298], ["Si", 0.8294, 0.1417, 0.9852], ["Si", 0.4091, 0.6732, 0.9848], ["O", 0.9441, 0.6798, 0.3773], ["O", 0.1051, 0.6311, 0.5466], ["Si", 0.1565, 0.1461, 0.0439], ["O", 0.9653, 0.2152, 0.3085], ["Si", 0.4953, 0.4677, 0.2776], ["O", 0.4347, 0.9986, 0.0247], ["Si", 0.2851, 0.5239, 0.8364], ["O", 0.1558, 0.815, 0.1779], ["O", 0.1891, 0.5004, 0.9252], ["Si", 0.0033, 0.1871, 0.4349], ["O", 0.719, 0.8503, 0.4421], ["O", 0.3567, 0.6469, 0.4681], ["O", 0.6394, 0.2655, 0.2871], ["O", 0.185, 0.9854, 0.8319], ["O", 0.7116, 0.1691, 0.9213], ["O", 0.8185, 0.8267, 0.2016], ["Si", 0.6497, 0.3329, 0.4009], ["O", 0.131, 0.4113, 0.5961], ["O", 0.0229, 0.8327, 0.493], ["O", 0.976, 0.5141, 0.9438], ["O", 0.4395, 0.2148, 0.9458], ["O", 0.8244, 0.5622, 0.2035], ["Si", 0.6166, 0.91, 0.4935], ["Si", 0.8572, 0.9083, 0.9175], ["Si", 0.4513, 0.3191, 0.8591], ["O", 0.0891, 0.4279, 0.1178], ["Si", 0.4842, 0.6958, 0.501], ["O", 0.2544, 0.5499, 0.7082], ["O", 0.1816, 0.6188, 0.3174], ["O", 0.636, 0.905, 0.069], ["O", 0.5103, 0.6668, 0.6331], ["Si", 0.2047, 0.3492, 0.5084], ["O", 0.7194, 0.7565, 0.702], ["Si", 0.0949, 0.5131, 0.0168], ["Si", 0.5272, 0.1427, 0.4658], ["O", 0.9664, 0.0228, 0.2226], ["O", 0.8418, 0.0061, 0.0], ["O", 0.1433, 0.2252, 0.9321], ["O", 0.7012, 0.5108, 0.0157], ["O", 0.6645, 0.9532, 0.6204], ["O", 0.8425, 0.522, 0.7746], ["Si", 0.1594, 0.0621, 0.7245], ["Nd", 0.7367, 0.694, 0.3422], ["O", 0.0847, 0.1922, 0.1384], ["Si", 0.9668, 0.4829, 0.819], ["O", 0.256, 0.4409, 0.4228], ["Si", 0.6288, 0.6477, 0.6988], ["O", 0.7868, 0.9414, 0.8011], ["O", 0.1846, 0.8165, 0.9681], ["O", 0.1105, 0.0188, 0.0215], ["O", 0.9907, 0.051, 0.4652], ["Si", 0.9919, 0.6945, 0.5018], ["O", 0.5455, 0.4184, 0.3964], ["O", 0.2881, 0.1444, 0.083], ["O", 0.5756, 0.6511, 0.4226], ["Si", 0.1344, 0.5362, 0.6424], ["Si", 0.7059, 0.5637, 0.1355], ["O", 0.495, 0.5682, 0.0049], ["O", 0.4497, 0.1848, 0.3605], ["Nd", 0.6298, 0.1007, 0.7728], ["O", 0.3499, 0.6388, 0.869], ["O", 0.4596, 0.126, 0.5795], ["O", 0.9115, 0.2456, 0.5077], ["O", 0.6928, 0.5587, 0.6271], ["Si", 0.5069, 0.239, 0.2487], ["Si", 0.7354, 0.8142, 0.0946], ["Si", 0.966, 0.1525, 0.1926], ["Nd", 0.0211, 0.5248, 0.255], ["Si", 0.1937, 0.7406, 0.0823], ["Si", 0.0362, 0.2313, 0.8445], ["O", 0.4643, 0.2492, 0.7443], ["O", 0.5828, 0.0289, 0.4355], ["O", 0.8856, 0.9137, 0.6231], ["O", 0.4759, 0.7903, 0.9685], ["Si", 0.891, 0.3784, 0.4798], ["O", 0.3181, 0.2997, 0.574], ["O", 0.1003, 0.6371, 0.0711], ["Si", 0.7677, 0.8828, 0.6823], ["O", 0.1313, 0.2397, 0.4639], ["O", 0.1063, 0.9792, 0.6339], ["O", 0.0449, 0.5557, 0.7349], ["O", 0.3191, 0.6847, 0.08], ["O", 0.6678, 0.6958, 0.1249], ["Nd", 0.0076, 0.8556, 0.2716], ["O", 0.8623, 0.1898, 0.1052], ["O", 0.9875, 0.8909, 0.8892], ["O", 0.35, 0.4045, 0.841], ["O", 0.626, 0.2373, 0.4978], ["Si", 0.9981, 0.9478, 0.5561], ["O", 0.5012, 0.156, 0.1505], ["O", 0.4996, 0.8346, 0.4993], ["Si", 0.3752, 0.2018, 0.6462], ["O", 0.392, 0.5486, 0.2873], ["O", 0.5579, 0.9649, 0.8619], ["O", 0.4496, 0.3568, 0.2121], ["O", 0.0019, 0.3551, 0.8037], ["O", 0.7691, 0.3973, 0.4144], ["O", 0.8744, 0.4353, 0.5946]]}, "run_times": ["r²SCAN and HSE06 on the channel's crystal in our DFT code (4 atoms): 11 s on 16 vCPUs (Intel Xeon).", "melt, quench and vibrations of the glass with PET-MAD, 6 runs (115 atoms): 2,037 to 2,309 s each on 4 vCPUs (AMD EPYC).", "r²SCAN relaxation of the glass in our DFT code, 6 runs (115 atoms): 289 to 580 s each on 16 vCPUs (Intel Xeon).", "levels of the glass in our DFT code, once with HSE06 and twice with dielectric-dependent PBE0, 6 runs (115 atoms): 316 to 948 s each on 16 vCPUs (Intel Xeon).", "melt and quench of the insulator on the channel with PET-MAD, 10 runs (295 atoms): 845 to 1,666 s each on 16 vCPUs (AMD EPYC, Intel Xeon).", "r²SCAN relaxation of the stack in our DFT code, 10 runs (385 atoms): 523 to 1,460 s each on 16 vCPUs (Intel Xeon)."]}